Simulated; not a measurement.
{"formula": "ZrGeO4", "space_group": "I4_1/a", "property": "a first look at the mean thermal expansion and, from orthorhombic up, each axis's", "method": {"name": "quasi-harmonic phonons in a learned potential, starting from the crystal as relaxed in r²SCAN", "program": "the learned potential PET-OMat", "settings": {"potential": "PET-OMat"}, "run_in": "PET-OMat", "by_quantity": ["bulk modulus: PET-OMat, Reuss's bound at 300 K, on a structure that the potential relaxed and DFT didn't", "Grüneisen parameter: PET-OMat, quasi-harmonic to first order, on a structure that the potential relaxed and DFT didn't, at 300 K", "heat capacity: PET-OMat, quasi-harmonic to first order, at constant pressure, on a structure that the potential relaxed and DFT didn't, at 300 K", "linear thermal expansion: PET-OMat, quasi-harmonic to first order, on a structure that the potential relaxed and DFT didn't, at 300 K; a mean over directions", "mean linear thermal expansion: PET-OMat, quasi-harmonic to first order, on a structure that the potential relaxed and DFT didn't; a mean over directions"], "in_general": "The potential, not DFT, relaxes the crystal, whose phonons are calculated with it pulled and pushed. Grüneisen's relation gives the expansion, at the volume of 0 K. A potential's phonons can change erratically with strain. Which axis expands most is often wrong. The potential gives the forces and stresses. Our own scripts relax the crystal and take its compliance and force constants by finite differences, phonopy interpolates those, and the scripts sum over the modes.", "caveats": ["This first-order formula was chosen here over the full quasi-harmonic one because it matched measured expansions better, and this crystal may have been among those compared."]}, "caution": "Some of these results are doubtful; see the notes after them.", "structure": {"origin_choice": 2, "cell": {"a": 4.872, "c": 10.595}, "sites": [["Zr", "4a", 0, 0.25, 0.125], ["Ge", "4b", 0, 0.25, 0.625], ["O", "16f", 0.172, 0.0166, 0.2935]], "relaxed_in": "r²SCAN", "starting_structure": "a measured one from the Crystallography Open Database"}, "values": {"mean_linear_thermal_expansion_at_300_K_by_a_learned_potential_in_10⁻⁶/K": 6.2, "mean_linear_thermal_expansion_from_300_to_1000_K_by_a_learned_potential_in_10⁻⁶/K": 7.6, "mean_Grüneisen_parameter_at_300_K_by_a_learned_potential": 1.26, "thermal_pressure_coefficient_at_300_K_by_a_learned_potential_in_MPa/K": 3.58, "Reuss_bulk_modulus_at_300_K_by_a_learned_potential_in_GPa": "190.8 (and 200.2 at 0 K without vibrations)", "heat_capacity_at_constant_pressure_at_300_K_by_a_learned_potential_in_J/(K·mol_of_atoms)": 18.6, "thermal_expansion_along_a_at_300_K_by_a_learned_potential_in_10⁻⁶/K": 4.4, "thermal_expansion_along_b_at_300_K_by_a_learned_potential_in_10⁻⁶/K": 4.4, "thermal_expansion_along_c_at_300_K_by_a_learned_potential_in_10⁻⁶/K": 9.7}, "notes_on_the_results": {"notes": ["Thermal expansion, quasi-harmonic to first order, in the learned potential PET-OMat, which learned PBE. The potential itself relaxed the crystal, to 10.75 Å³ per atom, and every value here is for that structure, which DFT didn't relax. The phonons are on a dense mesh, with the crystal pulled and pushed a little. The axes are those of its cell in I4_1/a, with a = 4.92 and c = 10.68 Å. The values along them are very unsure: the length of our pulls alone can part two equivalent directions by 10 × 10⁻⁶/K, as it did when hcp Zr was treated as orthorhombic. It leaves out electrons, spins, defects, melting and other changes of phase, and any anharmonicity beyond the modes' shift with strain.", "At 300 K the mean linear coefficient is 6.2 × 10⁻⁶/K: 4.4 across c and 9.7 along c. The mean coefficient is 2.1 at 100 K, 4.7 at 200 K, 7.0 at 400 K, 7.4 at 500 K, 7.9 at 700 K, 8.2 at 1000 K and 8.3 at 1300 K, and averages 7.6 from 300 to 1000 K. The modes and the stiffness are kept as at 0 K, so a real crystal's coefficient usually rises further when hot.", "At 300 K the coefficient is the mean Grüneisen parameter, 1.26, times the heat capacity, 2.83 J/(K cm³), over three times the bulk modulus, 193.8 GPa by Reuss's bound, all at the volume that zero-point motion gives at 0 K. The first two multiply to the thermal pressure coefficient, by which the pressure rises at fixed volume: 3.58 MPa/K.", "The lowest third of the modes, at 179 cm⁻¹ on average and with 35% of their kinetic energy on Zr, have a Grüneisen parameter of 1.18, and add 2.4 × 10⁻⁶/K to the mean coefficient. For the middle third (351 cm⁻¹, 75% on O) those are 1.29 and 2.2, and for the highest (630 cm⁻¹, 92% on O) 1.39 and 1.5.", "If the cell were held, the thermal pressure would grow by 3.50 across c and 3.67 along c, in MPa/K. The compliances that turn that into strain, at the volume of 0 K, are S₁₁ + S₁₂ = 2.36, S₁₃ = −1.06 and S₃₃ = 4.66 per TPa.", "Zero-point motion changes the static crystal's volume by +0.72%, and warming to 300 K by a further +0.29%. That takes the bulk modulus from the static crystal's 200.2 GPa to 190.8. The heat capacity at 300 K is 18.5 J/(K·mol of atoms) at constant volume, and 18.6 at constant pressure."], "on_the_method": {"caveats": ["The phonons are on a dense mesh, with the crystal pulled and pushed a little. The axes are those of its cell in I4_1/a, with a = 4.92 and c = 10.68 Å. The values along them are very unsure: the length of our pulls alone can part two equivalent directions by 10 × 10⁻⁶/K, as it did when hcp Zr was treated as orthorhombic. It leaves out electrons, spins, defects, melting and other changes of phase, and any anharmonicity beyond the modes' shift with strain."]}}, "run_times": {"this_calculation": ["The learned potential PET-OMat, relaxation (12 atoms): 16 s on 4 vCPUs (AMD EPYC).", "The learned potential PET-OMat, relaxation, and quasi-harmonic phonons in supercells (12-atom unit cell): 2.4 min on 4 vCPUs (AMD EPYC).", "Together these used 11 vCPU-minutes."]}}